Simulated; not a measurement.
{"formula": "C4H4Ag2O4S", "space_group": "P2_1/c", "property": "refractive index and optical absorption", "method": {"name": "r²SCAN+rVV10 by independent particles, moved to HSE06's gap, without excitons, local fields, phonons or spin–orbit coupling", "program": "dft", "known_error": "In our tests on 54 crystals with direct gaps over 1.2 eV, it missed the refractive index measured below the gap by 3% on average, while Abbe numbers were about a quarter too high, and absorption near the edge was often only half the measured."}, "notes": ["Local fields, which are strong in a molecule or a molecular ion, would lower the index most along its bonds, and can halve the birefringence, though they hardly changed a carbonate's.", "The onsets share the error of HSE06's gap. In our tests on 80 compounds of Cu or Ag, HSE06 missed the measured gap by 0.35 eV on average, and was usually too narrow.", "Coordinates of k are in the reciprocal axes of the conventional cell.", "The remaining notes are on the crystal's structure and ground state.", "r²SCAN+rVV10 puts Cu's and Ag's filled d levels too high, so such a compound's gap is typically 0.6 to 1.1 eV too narrow, and can close."], "values": {"refractive_index_at_long_wavelengths": 1.89, "electronic_permittivity": 3.56, "refractive_index_at_589_nm": 1.93, "refractive_index_at_589_nm_by_polarisation": {"nearly perpendicular to the ab plane": 1.82, "at 8° from a": 1.97, "along b": 1.98}, "birefringence_at_long_wavelengths": 0.145, "birefringence_at_589_nm": 0.155, "abbe_number": 32, "onset_of_direct_absorption_at_1_per_μm_eV": 4.28, "onset_above_band_gap_eV": 0.43, "onset_of_direct_absorption_at_10_per_μm_eV": 5.11, "direct_absorption_at_589_nm_per_μm": 0, "efficiency_of_an_ideal_solar_cell_0.5_μm_thick_by_direct_absorption_percent": 0.0}, "structure": {"cell": {"a": 5.133, "b": 20.441, "c": 6.522, "beta": 109.59}, "sites": [["Ag", "4e", 0.1138, 0.0957, 0.1142], ["Ag", "4e", 0.1703, 0.6528, 0.1256], ["H", "4e", 0.4339, 0.0646, 0.5708], ["H", "4e", 0.4035, 0.564, 0.643], ["H", "4e", 0.4387, 0.6911, 0.5418], ["H", "4e", 0.5049, 0.1943, 0.6756], ["C", "4e", 0.2378, 0.2431, 0.2844], ["C", "4e", 0.2672, 0.5058, 0.238], ["C", "4e", 0.3968, 0.0602, 0.7259], ["C", "4e", 0.4017, 0.1944, 0.7971], ["O", "4e", 0.0088, 0.7477, 0.2233], ["O", "4e", 0.0329, 0.5065, 0.2593], ["O", "4e", 0.3645, 0.1899, 0.287], ["O", "4e", 0.4068, 0.5555, 0.2273], ["S", "4e", 0.1694, 0.1251, 0.7539]], "relaxed_in": "r²SCAN+rVV10", "starting_structure": "a measured one from the Crystallography Open Database"}, "ground_state": {"method": "r²SCAN+rVV10", "program": "dft", "energy_above_hull_meV_per_atom": 204, "magnetic_order": "none"}, "notes_on_the_results": {"notes": ["Every transition is moved up by 1.11 eV, which makes the least direct gap 4.07 eV, as in HSE06. The band gap in HSE06 is 3.85 eV, and without phonons nothing is absorbed between the two.", "The transition across r²SCAN+rVV10's least direct gap, at a point near k = (0.13, 0, −0.2), is weak: its Kane energy 2|p|²/m is 0.03 eV, as a mean over polarisations. The first transition at that point whose mean Kane energy is 1 eV or more lies 2.69 eV higher.", "Some polarisation reaches 1 per μm at 4.10 eV, and at 4.42 eV all of them do, a spread of 0.32 eV. The first polarisation lies at 16° from c and the last at 45° from a, 81° apart. In between, the strongest absorption falls back to 1.4 per μm, at 4.24 eV.", "Up to 11 eV, the mean ε₂, smoothed by 0.1 eV, has peaks of 2.1 at 5.5 eV, 3.5 at 8.4 eV and 4.1 at 10.5 eV."]}, "run_times": {"this_property": ["HSE06 single point with band energies (60 atoms, 20 k-points, bands at 8 k-points): 57 s on 32 vCPUs (AMD EPYC).", "r²SCAN+rVV10 single point with independent-particle optics (60 atoms, 24 k-points, 328 bands, k·p interpolation between the k-points): 76 s on 16 vCPUs (AMD EPYC).", "r²SCAN+rVV10 single point with independent-particle optics (60 atoms, 24 k-points, 1 k-point for the optics, 86 empty bands): 40 s on 16 vCPUs (AMD EPYC).", "Together these used 61 vCPU-minutes."]}}